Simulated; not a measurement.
{"formula": "Hf2Co2Zn3", "space_group": "C2/m", "property": "plasma frequency and Fermi velocity", "method": {"name": "r²SCAN", "program": "The DFT code and BoltzTraP2 26.3.1", "known_error": "In our tests on 28 metals, its plasma frequencies missed the measured ones by 13% in the median and were mostly too high, most of all in the magnets Fe and FeSn, at 1.7 and 2.6 times the measured."}, "notes": ["BoltzTraP2 interpolated the bands from 736 irreducible k-points. The sums over the Fermi surface are at 300 K, without spin–orbit coupling. The plasma frequency is Drude's, unscreened. All electrons are taken to have one mean free path λ, which isn't calculated. Correlations that make electrons heavier are left out.", "These are the figures of the magnetic order that is given, and can change much with that order.", "The remaining notes are on the crystal's structure and ground state.", "r²SCAN puts the magnetic metals Cr, Fe and Co too low in energy beside many of their compounds, so one that has been made can seem unstable, most of all where that element is among its competing phases.", "r²SCAN can give a metal moments that are too large, or that the real one lacks, and can choose the wrong order."], "values": {"plasma_frequency_eV": 3.64, "rms_fermi_velocity_1e5_m_per_s": 3.93, "resistivity_times_mean_free_path_1e-16_ohm_m2": 15.1, "lowest_plasma_frequency_eV": 2.48, "highest_plasma_frequency_eV": 4.48, "resistivity_times_mean_free_path_along_best_axis_1e-16_ohm_m2": 10.2, "resistivity_times_mean_free_path_along_worst_axis_1e-16_ohm_m2": 29.1}, "structure": {"cell": {"a": 9.038, "b": 4.011, "c": 5.988, "beta": 103.36}, "sites": [["Hf", "4i", 0.3764, 0, 0.6434], ["Co", "4i", 0.0926, 0, 0.655], ["Zn", "2a", 0, 0, 0], ["Zn", "4i", 0.2965, 0, 0.1227]], "relaxed_in": "r²SCAN", "starting_structure": "a calculated one from the Alexandria database"}, "ground_state": {"method": "r²SCAN", "program": "dft", "energy_above_hull_meV_per_atom": 66, "magnetic_order": "antiferromagnetic"}, "notes_on_the_results": {"notes": ["The plasma frequency is 4.48 eV along b, 3.67 at 4° from [10−1] and 2.48 at 19° from [101], with a root mean square of 3.64. On their own k-mesh, these sums have 0.50 states per eV and atom at the Fermi level.", "The resistivity times λ is 10.2 × 10⁻¹⁶ Ω m² along b, 15.1 at 6° from [10−1] and 29.1 at 17° from [101], with a harmonic mean of 15.1."]}, "run_times": {"this_property": ["r²SCAN single point with band energies, 6 runs (14 atoms, 486 k-points, spin-polarised): from 49 s (bands at 102 k-points) to 1.7 min (bands at 320 k-points) on 16 vCPUs (AMD EPYC), summing to 7.5 min.", "BoltzTraP2, band interpolation and Boltzmann transport, 3 runs (14 atoms, 18 bands): from 4 s (102 irreducible k-points) to 6 s (736 irreducible k-points) on 4 vCPUs, summing to 15 s.", "Together these used 2.0 vCPU-hours."]}}